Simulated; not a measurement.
{"formula": "Mg5CrRh6", "space_group": "Immm", "property": "surface energy and work function", "of": {"face": "(0 1 1)", "termination": "half a plane of Mg, with Rh at 0.51 Å, Mg at 0.93 Å and Rh at 1.44 Å beneath it as cut"}, "method": {"name": "r²SCAN on a slab", "program": "dft", "known_error": "In our r²SCAN tests on four faces of Fe and Ni, work functions were 0.25 to 1.0 eV too low, and Fe's mean surface energy matched measurement; other magnets' are untested."}, "notes": ["The slab was started in the crystal's magnetic order, and no other was tried at the face.", "The surface stress is rough: in our test on one face of a metal, it went from 0.8 to 1.9 N/m with the mesh and the thickness.", "The moments are sizes, for each element's outermost atoms, however deep those lie. Each is within a sphere whose radius is about 0.4 of its atom's shortest bond, so a change in that bond at the face changes the value by that alone.", "The cut leaves half of one plane on each side, and a face that ends in a whole plane can have very different values.", "The cut breaks 38.4 Mg–Rh (2.64 to 2.70 Å), 12.8 Mg–Mg (3.06 to 3.08 Å), 12.8 Rh–Rh (3.14 Å) and 3.2 Mg–Cr (3.08 Å) bonds per nm², for the two new faces together.", "The slab is bare and stoichiometric. A learned potential (PET-OMat) chose its cut and starting positions, from which r²SCAN relaxed it. A reconstruction may have been missed, and no other thickness was tried.", "The remaining notes are on the crystal's structure and ground state.", "r²SCAN puts the magnetic metals Cr, Fe and Co too low in energy beside many of their compounds, so one that has been made can seem unstable, most of all where that element is among its competing phases.", "r²SCAN can give a metal moments that are too large, or that the real one lacks, and can choose the wrong order."], "values": {"surface_energy_J_per_m2": 1.88, "work_function_eV": 3.72, "tensile_surface_stress_averaged_over_directions_N_per_m": 0.9, "outer_atoms_move_out_from_slab_middle_A": {"Mg": -0.05}, "moment_within_spheres_of_topmost_atoms_μB": {"Cr": {"least": 2.08, "greatest": 2.45}}, "their_moment_within_spheres_in_the_crystal_μB": {"Cr": 2.61}}, "structure": {"cell": {"a": 4.335, "b": 6.16, "c": 13.016}, "sites": [["Mg", "2a", 0, 0, 0], ["Mg", "4i", 0, 0, 0.3317], ["Mg", "4j", 0.5, 0, 0.1664], ["Cr", "2d", 0.5, 0, 0.5], ["Rh", "4h", 0, 0.2411, 0.5], ["Rh", "8l", 0, 0.2548, 0.1627]], "relaxed_in": "r²SCAN", "starting_structure": "a guess, made by putting other elements into another crystal's structure, and relaxing or resizing it with learned potentials", "slab": {"atoms": 48, "thickness_A": 11.1, "surface_cell": {"a": 7.52, "b": 8.67, "gamma": 106.7}}}, "ground_state": {"method": "r²SCAN", "program": "dft", "energy_above_hull_meV_per_atom": 5, "magnetic_order": "antiferromagnetic"}, "notes_on_the_results": {"notes": ["Another cut of this face gives 1.88 J/m², as the mean of its two sides."]}, "run_times": {"this_property": ["The learned potential PET-OMat, first guess at the structure, which DFT may not use (24 atoms): 13 s on 4 vCPUs (AMD EPYC).", "The learned potential PET-OMat, screening and relaxations of candidate slabs, 3 runs (at most 96 atoms): from 1.7 min (1 face) to 6.2 min (10 faces) on 16 vCPUs (AMD EPYC), summing to 11 min.", "r²SCAN relaxation in a fixed cell, 5 runs (spin-polarised, cell with vacuum): from 2.8 min (48 atoms, 30 k-points, 4 steps) to 13 min (96 atoms, 18 k-points, 5 steps) on 16 vCPUs (Intel Xeon), summing to 37 min.", "r²SCAN single point, 9 runs (spin-polarised): from 52 s (24 atoms, 648 k-points) to 10 min (48 atoms, 81 k-points, cell with vacuum) on 16 vCPUs, summing to 45 min.", "Together these used 25 vCPU-hours.", "These runs were for 5 cuts of its faces together."]}}